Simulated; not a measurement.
{"formula": "Nd(OH)2Cl", "space_group": "P2_1/m", "property": "band gap under pressure", "method": {"name": "r²SCAN, from cells of slightly less and more volume with the shape and atoms relaxed, at 0 K", "program": "our DFT code", "known_error": "In our tests of r²SCAN on nine mostly stiff crystals without moments, the gap's dE/d ln V was on average 1.0 eV from the measured one and its dE/dP 7 meV per GPa, though a soft crystal's error per GPa can be many times that; none of those tests used our PAW files with 4f in the core."}, "notes": ["With 4f held in the core, the band edges are those of the other electrons, and the real crystal may have a 4f level between them.", "The remaining notes are on the crystal's structure and ground state.", "Nd is calculated as trivalent, with its 4f electrons held in the core, so their moment and levels are left out. Its PAW file is pslibrary's, regenerated with an added f projector that was set by agreement with VASP.", "The gap in r²SCAN is usually too narrow, but the 4f levels that are left out, above all Pr's and Tb's, can really lie inside a wide gap, and make the real one narrower still."], "caution": "Some of these results are doubtful; see the notes after them.", "structure": {"cell": {"a": 6.226, "b": 3.889, "c": 6.863, "beta": 113.37}, "sites": [["Nd", "2e", 0.188, 0.25, 0.3655], ["O", "2e", 0.0754, 0.25, 0.6654], ["O", "2e", 0.6008, 0.25, 0.419], ["H", "2e", 0.202, 0.25, 0.8041], ["H", "2e", 0.6128, 0.25, 0.2831], ["Cl", "2e", 0.747, 0.25, 0.9412]], "relaxed_in": "r²SCAN", "starting_structure": "a measured one from the Crystallography Open Database"}, "values": {"gap_slope_with_pressure_meV_per_GPa": 10.6, "gap_slope_with_log_volume_eV": -0.6, "least_direct_gap_slope_with_log_volume_eV": -0.6, "hydrostatic_bulk_modulus_GPa": 57.2}, "ground_state": {"method": "r²SCAN", "program": "our DFT code", "energy_above_hull_meV_per_atom": 0, "band_gap_eV": 5.46, "magnetic_order_without_4f_moments": "none"}, "notes_on_the_results": {"notes": ["With 2% less and more volume (steps of 0.02 in ln V), and the shape and atoms relaxed, the pressure changes by +1.21 and −1.08 GPa, which is a bulk modulus of 57.2 GPa. Each 1% of volume changes a by 0.49%, b by 0.12% and c by 0.34%, and the angles too.", "The r²SCAN gap changes by +9 meV when squeezed and by −16 meV when stretched, so dE/d ln V is −0.60 eV and dE/dP is 10.6 meV per GPa. The two sides differ, so that slope is rough.", "The gap stays direct, so the least direct gap has nearly the same slope.", "A slope of under 1 eV in the volume is within the method's error, so even its sign is unsure.", "The remaining notes are on the crystal's structure and ground state.", "An estimate puts this formula's other structure higher. It rests on a stored DFT result in VASP's r²SCAN, shifted by a fit to the scale of our DFT code's r²SCAN. Only the shift depends on a structure that a learned potential relaxed."]}, "run_times": {"this_property": ["Our DFT code, r²SCAN relaxation in a fixed cell, 7 runs (12 atoms, 240 k-points): from 9 s (3 steps) to 21 s (6 steps) on 16 vCPUs (AMD EPYC), summing to 97 s.", "Our DFT code, r²SCAN single point with band energies, 3 runs (12 atoms, 60 k-points, bands at 72 k-points): 10 to 11 s each on 4 vCPUs (AMD EPYC), summing to 32 s.", "Together these used 28 vCPU-minutes."]}}